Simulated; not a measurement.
{"step": "cyclo[C(CH2CH3)(SiH)CHCHCHCH]* → (EtCp)* + SiH*", "abbreviations": {"EtCp": "ethylcyclopentadienyl, C7H9"}, "face": "CoSi₂(110)", "about": "Part of a network of reactions for the thermal atomic layer deposition of CoSi2 on itself. The slab was cut from the crystal at rev-vdW-DF2's lattice (a = 5.349 Å), and is 7.6 Å thick, with its lowest 60% of atoms held and Co and Si outermost. In rev-vdW-DF2 its surface energy is 16% above that of the lowest face that was tried, (111), at chemical potentials midway between those of the film's equilibria with its two neighbouring solids. In rev-vdW-DF2's tests of this slab with Cl, CO and an adatom, a finer k-mesh than the energies' moved an energy of adsorption by up to 0.03 eV (1.8%), a wider cell (where the site was the same) by 0.02 eV (1.3%), and more held layers by 0.03 eV (1.8%), where the percentages are of those energies' mean size.", "method": "Plane-wave PAW DFT in our DFT code. rev-vdW-DF2 made the structures and vibrations, from starts that learned potentials proposed, and r²SCAN+rVV10, optB88-vdW and RPBE are single points on those structures. optB88-vdW is close kin to rev-vdW-DF2, so their agreement shows little, and RPBE has no dispersion, so it binds large fragments too weakly. A star marks what is adsorbed. Each fragment is alone in its cell on a clean face, where a film that grows is crowded and rough. Energies are electronic, with no zero-point energy unless they say so. The slab is Co30Si60, with its lowest 54 atoms held, in a cell of 1.21 nm² by 25 Å, with a dipole correction. Its k-mesh is 2×2 shifted for structures and 3×3 shifted for energies, which are extrapolated from a Gaussian smearing of 0.2 eV. Each energy had a search for lower electronic states. rev-vdW-DF2's also tested for a magnet, and the other methods have spin only where it found one. Wavenumbers are with the slab held still, so by the reduced mass the stretch of a bond to one of its atoms is too low, by up to about half where that atom is much the lighter. Reactants and products are each at their lowest found, and apart, from runs that aren't among those timed here. Atoms count as bonded within 1.22 times the sum of their covalent radii plus 0.1 Å, and hollows of different stacking aren't told apart.", "search": "The learned potential PET-MAD began 18 scans and 40 guesses with the bonds half made, and refined the lowest, which it also tried at 24 other places. Another learned potential climbed from 32 copies of the lowest tops. DFT tried 2 of the lowest paths, and a lower one may exist. Moves between sites and conformers are taken to be faster than the step. One calculator jumped between all these structures, which is the likely cause of any warning on its trajectory's energy.", "known_errors": ["Against 15 barriers of small molecules on Ru, Rh, Ir and NiAl, derived from measurements (three are those of functionals that match molecular beams, one of them RPBE), the mean absolute error was 0.41 eV (46% of the mean size) in rev-vdW-DF2, 0.50 (55%) in r²SCAN+rVV10, 0.35 (39%) in optB88-vdW and 0.16 (18%) in RPBE. On average rev-vdW-DF2 put the 7 from the gas 0.56 eV (77%) too low, the 5 splittings on the surface 0.29 eV (31%) too low and the 3 recombinations 0.28 eV (22%) too high. In rev-vdW-DF2, 29 differences between them of over 0.2 eV (0.87 on average) were 58% off, and 86% had the right sign. So rev-vdW-DF2 missed our pass mark (0.2 eV and 25%, with differences under 50% off and 85% right in sign). RPBE met it. Trends between faces are barely tested. No measured case had a halogen, a precursor or a large ligand, or was on Mo or a silicide.", "A random 162 steps were searched again on PET-MAD alone, about three times as hard and from another seed. In rev-vdW-DF2 its top was over 0.1 eV lower (about 14% of a typical barrier) in 24, and that much higher in 11. Only 10 of the lower ones were converged saddles that lead to the products, and those were at most 0.5 eV lower.", "As a test of the program alone, VASP made r²SCAN+rVV10 single points on the same structures for 1099 steps of smaller fragments without spin. Its barriers differed from our DFT code's by a mean 0.004 eV (0.6% of their mean size), and by at most 0.03."], "outcome": "The top is a saddle that was converged on DFT's forces, with a negative curvature along its mode. DFT relaxations from its two sides gave the structures before and after it. Those could stop at 0.05 eV/Å, so either may be a shelf and no true minimum.", "top_above_the_reactants_eV": {"rev-vdW-DF2": 0.57, "r²SCAN+rVV10": 0.53, "optB88-vdW": 0.74, "RPBE": 0.63, "range": "0.21 eV, 34% of their mean size (0.21 eV without RPBE)"}, "reaction_energy_eV": {"rev-vdW-DF2": -0.44, "r²SCAN+rVV10": -0.74, "optB88-vdW": -0.15, "RPBE": -0.56, "range": "0.59 eV, 125% of their mean size (0.59 eV without RPBE)", "signs": "agree"}, "rates": {"about": "By transition-state theory, at kT/h over the highest in free energy of the top and the two sides, with no tunnelling, diffusion or count of equivalent paths. Where two fragments meet, a constant is per site, and is to be multiplied by both coverages. The adsorbate's atoms vibrate harmonically on a rigid slab, with imaginary modes and those under 50 cm⁻¹ raised to that, which understates the entropy of what is loosely bound.", "°C": [200, 300, 400], "forward": {"rev-vdW-DF2_zero_point_change_to_the_top_eV": -0.06, "rev-vdW-DF2_prefactor_over_the_top_at_300_°C_per_s": "3.4e+13", "log10_rate_constant_per_s": {"rev-vdW-DF2": [8.0, 9.0, 9.8], "r²SCAN+rVV10": [8.5, 9.4, 10.1], "optB88-vdW": [6.2, 7.5, 8.5], "RPBE": [7.3, 8.5, 9.3], "range": [2.3, 1.9, 1.6], "range_without_RPBE": [2.3, 1.9, 1.6]}}, "backward": {"rev-vdW-DF2_zero_point_change_to_the_top_eV": 0.0, "rev-vdW-DF2_prefactor_over_the_top_at_300_°C_per_s": "3.3e+12", "log10_rate_constant_per_s": {"rev-vdW-DF2": [1.8, 3.7, 5.0], "r²SCAN+rVV10": [-0.9, 1.4, 3.1], "optB88-vdW": [3.1, 4.7, 5.9], "RPBE": [-0.1, 2.1, 3.6], "range": [4.0, 3.3, 2.8], "range_without_RPBE": [4.0, 3.3, 2.8]}}}, "in_rev-vdW-DF2": {"apart": {"cyclo[C(CH2CH3)(SiH)CHCHCHCH]*": "Si to 1 Co and 1 Si; C to 1 Si (×2)", "(EtCp)*": "C to 1 Co and 1 Si (×2); C to 1 Co", "SiH*": "Si to 2 Co and 4 Si"}, "along_the_path": {"before": {"eV_against_the_top_on_the_structures_mesh": -0.34, "parting_C8–Si9_Å": 1.96, "bonded": "Si to 1 Co and 1 Si; C to 1 Si; C to 1 Co (×2)"}, "top": {"eV_against_the_top_on_the_structures_mesh": 0.0, "parting_C8–Si9_Å": 2.74, "bonded": "Si to 1 Co and 2 Si; C to 1 Si; C to 1 Co (×2)"}, "after": {"eV_against_the_top_on_the_structures_mesh": -1.07, "parting_C8–Si9_Å": 3.97, "bonded": "Si to 2 Co and 4 Si; C to 1 Si; C to 1 Co (×2)"}}, "at_the_top": {"bonds_to_the_slab_Å": {"Si9–Co(s)": [2.18], "Si9–Si(s)": [2.35, 2.75], "C11–Si(s)": [2.02], "C13–Co(s)": [2.12], "C15–Co(s)": [2.18]}, "own_bonds_Å": {"C1–C5": 1.53, "C5–C8": 1.51, "Si9–H10": 1.5, "C8–C11": 1.49, "C11–C13": 1.51, "C13–C15": 1.43, "C8–C17": 1.39, "C15–C17": 1.46}, "bader_charge_e": -0.45, "bader_charges_e": {"C1": 0.03, "C5": 0.06, "C8": -0.07, "Si9": 0.8, "C11": -0.5, "C13": -0.15, "C15": -0.1, "C17": -0.08}, "work_function_eV": {"clean": 5.09, "with_it": 4.11}, "d_band_centre_of_the_bonded_atoms_when_clean_eV": -1.17, "largest_move_of_a_slab_atom_Å": 0.19, "wavenumbers_cm-1": "118i 37 86 89 107 132 196 198 207 251 285 339 351 409 419 529 531 571 633 729 750 768 815 846 864 908 939 961 994 1040 1044 1051 1141 1199 1243 1250 1287 1322 1344 1366 1417 1440 1444 1485 2094 2883 2942 2949 3006 3008 3019 3040 3090 3111", "structure_Å": "C1 0.00 0.00 3.37; H2 0.35 0.77 2.66; H3 -0.76 -0.60 2.84; H4 -0.50 0.51 4.20; C5 1.15 -0.86 3.88; H6 1.94 -0.22 4.32; H7 0.78 -1.48 4.71; C8 1.77 -1.85 2.92; Si9 3.35 -0.04 1.58; H10 3.95 0.51 2.84; C11 0.99 -2.73 2.03; H12 -0.07 -2.88 2.29; C13 1.84 -3.97 1.86; H14 1.37 -4.95 1.92; C15 3.15 -3.65 2.34; H16 3.91 -4.38 2.62; C17 3.06 -2.36 3.02; H18 3.84 -1.96 3.66; Co(s) 1.93 -0.12 -0.07; Si(s) 3.80 -1.68 -0.05; Si(s) 2.55 2.11 0.08; Si(s) 1.24 -2.32 0.07; Co(s) 3.12 -3.85 0.17"}}, "run_times": ["a search for a fragment's poses with the learned potential PET-MAD (108 atoms): 1,231 s on 16 vCPUs (AMD EPYC).", "a search for a step's saddles with the learned potential PET-MAD (108 atoms): 4,566 s on 16 vCPUs (Intel Xeon).", "rev-vdW-DF2 search for a saddle and its ends in our DFT code, with the learned potential PET-MAD choosing the steps, 2 runs (108 atoms): 728 to 997 s each on 16 vCPUs (AMD EPYC, Intel Xeon).", "rev-vdW-DF2 relaxation of a slab in our DFT code (90 atoms): 25 s on 16 vCPUs (AMD EPYC).", "rev-vdW-DF2 single point on a slab in our DFT code, with a search for lower electronic states, 3 runs (90 to 108 atoms): 59 to 505 s each on 16 vCPUs (AMD EPYC, Intel Xeon).", "r²SCAN+rVV10 single point on a slab in our DFT code, with a search for lower electronic states, 2 runs (90 to 108 atoms): 132 to 205 s each on 16 vCPUs (AMD EPYC).", "optB88-vdW single point on a slab in our DFT code, with a search for lower electronic states, 2 runs (90 to 108 atoms): 98 to 154 s each on 16 vCPUs (AMD EPYC, Intel Xeon).", "RPBE single point on a slab in our DFT code, with a search for lower electronic states, 2 runs (90 to 108 atoms): 38 to 48 s each on 16 vCPUs (AMD EPYC).", "searches for saddles and their ends with a learned potential, and not DFT (108 atoms): 25 s on one shared H100.", "rev-vdW-DF2 force constants of an adsorbate by finite differences in our DFT code, 3 runs (108 atoms): 571 to 937 s each on 16 vCPUs (AMD EPYC, Intel Xeon)."]}